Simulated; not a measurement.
{"formula": "Mg2ZnSeS2", "space_group": "Cmc2_1", "property": "spontaneous polarisation and its reversal", "method": {"name": "r²SCAN, by the Berry phase along a path from a relaxed non-polar structure, at 0 K", "program": "The DFT code, with our own scripts for that structure, the path, the branch and the barrier", "known_error": "In our tests on 22 ferroelectric phases, the polarisation at 0 K was typically 28% from the one measured at finite temperature and usually too high, by half or more in all five with barriers under 5 meV per atom. At worst it was 6.6 times the measured one in SrBi₂Ta₂O₉ and 3.5 times in Sn₂P₂S₆, or 1.9 and 2.3 times other published values, which we took up only after seeing those misses. No measurement tests the barrier or the field."}, "notes": ["The polarisation is the change from the reference, a non-polar structure halfway to the reversed crystal, on the one branch that the Berry phase follows over 7 points of a path from there to the crystal, which are interpolated and not relaxed. It is the charge that this route carries, and one that moves other atoms, or turns whole molecules, can give another size or the opposite sign.", "The reference was relaxed with its symmetry held, and is given with its own axes, origin and order of sites.", "The shifts of the crystal's sites run from the reference to the crystal, and are measured from the mean of the S atoms.", "The reference is the top of the path. Another route could be easier.", "The ideal field comes from the path's steepest slope of the energy against the polarisation, with the whole crystal turning over at once. Real crystals switch at far lower fields, by moving the walls between domains, if they don't break down first.", "Of four far references that were found, DFT was given only the one that a learned potential, PET-OMat, chose after relaxing each itself. No value here is the potential's.", "Beside a near reference, a far one is taken for the top of the polar well only where a firm path with a low barrier leads to it.", "The remaining notes are on the crystal's structure and ground state.", "The gap in r²SCAN is typically 20 to 30% too narrow, by our tests."], "caution": "Some of these results are doubtful; see the notes after them.", "values": {"spontaneous_polarisation_μC_per_cm2": 56.8, "switching_barrier_upper_bound_meV_per_atom": 96.4, "polar_well_depth_upper_bound_meV_per_atom": 96.4, "ideal_switching_field_upper_bound_MV_per_cm": 28.8, "its_components_along_the_axes_μC_per_cm2": {"c": 56.8}, "quanta_between_branches_μC_per_cm2": {"c": 38.3}, "shifts_along_the_polarisation_Å": {"Mg": 0.81, "Zn": 0.71, "Se": -0.1, "S": 0.0}, "reference_band_gap_eV": 2.2, "reference_energy_above_the_crystal_meV_per_atom": 96.4, "reference_structure": {"space_group": "Cmcm", "cell": {"a": 12.701, "b": 7.44, "c": 5.47}, "sites": [["Mg", "8g", 0.1705, 0.1632, 0.25], ["Zn", "4c", 0, 0.6775, 0.25], ["Se", "4c", 0, 0.3457, 0.25], ["S", "8g", 0.1629, 0.8326, 0.25]]}}, "structure": {"cell": {"a": 11.991, "b": 6.971, "c": 6.532}, "sites": [["Mg", "8b", 0.1706, 0.1625, 0], ["Zn", "4a", 0, 0.3251, 0.4845], ["Se", "4a", 0, 0.3421, 0.8607], ["S", "8b", 0.163, 0.1692, 0.3759]], "relaxed_in": "r²SCAN", "starting_structure": "a calculated one from the Alexandria database"}, "ground_state": {"method": "r²SCAN", "program": "dft", "energy_above_hull_meV_per_atom": 36, "magnetic_order": "none"}, "notes_on_the_results": {"notes": ["The path has a gap at every point that was calculated.", "The search went on to far references, which take a large shear, or a shift of over 1.2 Å for some atom or 0.56 Å as a root mean square. Their paths' values are printed only for comparison, since a real crystal may well not switch by so long a route.", "A far one, in space group I4/mmm, lies 94.5 meV per atom above the crystal. Its unrelaxed path's barrier is 185 meV per atom, and it carries 56.8 μC/cm²."]}, "run_times": {"this_property": ["r²SCAN relaxation, 3 runs (12 atoms): from 10 s (45 k-points, 2 steps) to 28 s (36 k-points, 12 steps) on 4 vCPUs (AMD EPYC), summing to 58 s.", "r²SCAN relaxation (12 atoms, 120 k-points, 4 steps): 8 s on 16 vCPUs (AMD EPYC).", "r²SCAN single point, 3 runs: from 7 s (6 atoms, 384 k-points) to 18 s (12 atoms, 175 k-points) on 4 vCPUs, summing to 37 s.", "r²SCAN single point with band energies, 5 runs: from 6 s (6 atoms, 243 k-points, bands at 43 k-points) to 16 s (12 atoms, 45 k-points, bands at 58 k-points) on 4 vCPUs, summing to 44 s.", "r²SCAN single point with Berry-phase polarisation, 18 runs (12 atoms): from 30 s (150 k-points) to 62 s (6×6×6 k-mesh) on 4 vCPUs, summing to 14 min.", "The learned potential PET-OMat, screening of polarisation-switching paths (12 atoms, 4 paths): 23 s on 4 vCPUs (AMD EPYC).", "Together these used 70 vCPU-minutes."]}}